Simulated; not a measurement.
{"formula": "RbHgGa2I8", "space_group": "P-3", "property": "band gap", "method": {"name": "HSE06, without phonons or spin–orbit coupling, but for the values that name the coupling", "program": "dft", "known_error": "We have no test on such magnets, and in our tests on 44 magnetic insulators of 3d metals HSE06 missed the measured gap by 0.7 eV on average."}, "notes": ["Whether the gap is direct is judged in the zone of the magnetic cell, which is twice as large as the crystal's primitive cell and folds its bands.", "That is with the moments along c, and is only an estimate, since a magnet's band edges may be other states in the two methods.", "The remaining notes are on the crystal's structure and ground state.", "r²SCAN+rVV10 can choose the wrong magnetic order, or give one to a crystal that really has none."], "caution": "The crystal's structure or ground state is in some doubt; see the notes after the results.", "structure": {"cell": {"a": 7.326, "c": 10.699}, "sites": [["Rb", "1a", 0, 0, 0], ["Hg", "1b", 0, 0, 0.5], ["Ga", "2d", "1/3", "2/3", 0.2378], ["I", "2d", "1/3", "2/3", -0.0007], ["I", "6g", -0.0062, 0.342, 0.3139]], "relaxed_in": "r²SCAN+rVV10", "starting_structure": "a calculated one from the Alexandria database"}, "values": {"band_gap_eV": 0.52, "gap_type": "indirect", "least_direct_gap_eV": 0.72, "band_gap_with_spin_orbit_eV": 0.5, "sizes_of_the_largest_moments_within_atomic_spheres_μB": {"Hg": 0.36}}, "ground_state": {"method": "r²SCAN+rVV10", "program": "dft", "energy_above_hull_meV_per_atom": 72, "band_gap_eV": 0.16, "band_gap_with_spin_orbit_eV": 0.15, "magnetic_order": "antiferromagnetic", "kind_of_order_is_decided_in_this_method": false}, "notes_on_the_results": {"notes": ["The gap with spin–orbit coupling is HSE06's, less the 0.02 eV that the coupling takes from the gap in r²SCAN+rVV10 on this structure.", "The coupling changes the ground state's gap by at most a third, and on average narrows its direct gaps by under a third of the least one, so the bands are taken not to be inverted by it.", "The remaining notes are on the crystal's structure and ground state.", "The ground state's band edges weren't searched for again with spin–orbit coupling, so its gap with that may be too wide."]}, "run_times": {"this_property": ["HSE06 single point with band energies, 4 runs (24 atoms, 9 k-points, spin-polarised): from 2.2 min (bands at 5 k-points) to 6.1 min (bands at 21 k-points) on 32 vCPUs (Intel Xeon), summing to 15 min."]}}